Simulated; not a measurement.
{"material": "amorphous As₃₆Ge₁₁Se₅₃", "family": "selector and phase-change alloys", "design": {"base": "Se", "second": "Ge", "second_percent": 11, "third": "As", "third_percent": 36, "fourth": null, "fourth_percent": 0}, "nominal_atomic_percent": {"As": 36.0, "Ge": 11.0, "Se": 53.0}, "method": "One cell of this glass, which learned potentials quenched from the melt and DFT then relaxed. One cell's values scatter about the glass's. The melts were cooled under a load, which was chosen to bring six trial glasses near their measured densities. So fast a quench leaves more disorder than a real glass has, and the composition may really crystallise or unmix. VASP then calculated the cells in r²SCAN+rVV10 at one k-point, without spin. A cell counts as relaxed if no force is over 0.15 eV/Å. A learned potential proposes how the ions follow a strain or a field, and directions in which it slides are pinned. That can leave one cell's modulus a fifth too high. The moduli are Voigt's averages, an upper bound. Neighbours are counted within 0.4 Å of the sum of their covalent radii but not across four-membered rings, and their means are over the atoms. The mean bond length averages each kind of bond's median. The formation energy is from the elements' crystals and molecules, whose runs had their own cutoff and k-meshes, with no correction. The electrons' responses are plain r²SCAN's. The spectrum is of independent electrons on a finer mesh, with the empty bands raised by HSE06's shift. Tauc's line is fitted where α is 100,000 to 400,000 per cm. The index is at 1550 nm, from that spectrum alone. The index leaves out the defects' absorption, below the Tauc gap or under 0.25 eV in r²SCAN. A nearly gapless cell's index can be a fifth from the others'.", "check_against_measurements": {"summary": "Against measurements on chalcogenide films and glasses, this method's mean error, and its root-mean-square error in a change, were: density 3% low and 4% (32 cases, and 1 with no value); Young's modulus 14% low and 20% (32 cases); index 7% high and 11% (18 cases); dielectric constant κ 4% high and 24% (8 cases, and 2 with no value); Tauc gap 22% low and 29% (27 cases). Over amorphous materials of all sorts, they were 1% high and 2% for 50 bond lengths, and 1% high and 13% for 53 coordination numbers. Between like materials the Tauc gap did no better than predicting no change. There were too few cases to judge dielectric constant κ. No formation energy or thermal conductivity was compared.", "properties": {"density": {"bar": "met", "least_change_taken_as_resolved": "10%"}, "Young's modulus": {"bar": "missed, with an error in a change of 20%, against a bar of 13% and 44% for predicting no change", "least_change_taken_as_resolved": "22%"}, "refractive index": {"bar": "missed, with an error in a change of 11%, against a bar of 3.5% and 22% for predicting no change", "least_change_taken_as_resolved": "13%"}, "mean bond length": {"bar": "missed, with an error in a change of 2.7% among films, against a bar of 2% and 22% for predicting no change", "least_change_taken_as_resolved": "4%"}, "mean coordination number": {"bar": "missed, with an error in a change of 13% (15% among films), against a bar of 10% and 69% for predicting no change", "least_change_taken_as_resolved": "17%"}}, "failed": {"Tauc gap, between like materials": "an error in a change of 29%, against a bar of 9% and 24% for predicting no change"}}, "atoms_in_the_cell": {"As": 36, "Ge": 11, "Se": 53}, "density_g_per_cm3": 4.333, "youngs_modulus_gpa": 17.686, "mean_coordination": 2.6, "mean_bond_length_angstrom": 2.428, "formation_energy_ev_per_atom": -0.065, "bulk_modulus_gpa": 11.86, "shear_modulus_gpa": 7.066, "failures": [], "structure_from_the_learned_potential": {"cubic_cell_side_angstrom": 14.267, "positions_angstrom": {"As": [[9.217, 4.972, 10.12], [13.006, 6.041, 11.853], [12.365, 3.688, 11.648], [3.764, 10.04, 7.739], [11.285, 8.261, 1.66], [4.617, 8.794, 5.759], [10.374, 6.695, 8.699], [1.54, 6.839, 5.174], [5.097, 13.368, 3.15], [11.406, 10.92, 12.665], [4.834, 4.667, 13.698], [4.056, 2.552, 3.576], [12.328, 9.105, 11.19], [1.416, 4.24, 7.486], [13.467, 2.099, 6.34], [0.547, 10.252, 1.407], [10.446, 14.156, 5.96], [7.537, 4.203, 8.478], [7.038, 10.835, 2.827], [8.891, 8.902, 11.231], [9.964, 1.455, 12.907], [12.635, 5.875, 4.189], [11.141, 3.457, 9.543], [3.336, 11.893, 2.28], [5.471, 8.271, 10.122], [4.381, 10.316, 0.652], [13.571, 13.205, 4.063], [12.068, 11.59, 5.329], [13.563, 5.506, 8.023], [6.173, 2.148, 2.277], [0.092, 3.161, 13.831], [0.129, 12.076, 13.914], [5.161, 5.71, 4.571], [11.898, 7.937, 5.392], [5.499, 3.382, 5.45], [9.402, 9.662, 13.496]], "Ge": [[11.043, 0.087, 1.42], [8.156, 0.427, 8.02], [5.387, 0.929, 9.318], [2.794, 13.452, 0.489], [3.238, 2.761, 13.931], [5.634, 4.48, 10.102], [7.978, 6.084, 6.87], [0.56, 10.025, 9.382], [8.171, 11.217, 11.015], [5.223, 11.821, 10.898], [10.149, 11.756, 3.795]], "Se": [[10.234, 7.468, 13.937], [8.502, 8.094, 8.042], [12.302, 0.859, 3.35], [13.281, 8.744, 0.283], [10.305, 5.437, 6.635], [6.76, 12.144, 12.686], [7.439, 6.442, 4.583], [13.03, 9.685, 4.146], [0.959, 3.429, 5.264], [9.528, 12.795, 7.75], [5.738, 8.942, 2.171], [2.608, 8.796, 4.413], [4.507, 0.763, 0.012], [4.036, 2.893, 9.264], [4.001, 9.803, 11.353], [0.314, 2.333, 8.491], [1.692, 2.46, 12.166], [6.982, 7.633, 11.869], [4.093, 6.292, 10.445], [11.256, 5.927, 2.278], [3.474, 0.358, 4.382], [3.921, 13.784, 10.528], [1.726, 3.266, 1.421], [5.957, 0.239, 7.114], [9.117, 1.331, 1.243], [0.356, 6.742, 3.137], [12.474, 10.016, 8.955], [2.226, 11.586, 6.724], [4.569, 6.583, 6.773], [8.857, 13.703, 4.217], [0.017, 14.13, 6.176], [2.249, 12.228, 12.8], [0.439, 5.967, 10.068], [2.406, 8.937, 0.563], [6.095, 4.459, 1.452], [10.261, 12.322, 11.065], [13.895, 7.684, 6.765], [6.449, 3.676, 12.222], [6.772, 11.497, 9.111], [7.597, 1.131, 10.22], [9.509, 1.953, 6.814], [5.796, 11.707, 4.754], [7.462, 2.77, 4.21], [0.222, 5.584, 13.661], [0.392, 9.549, 11.695], [10.945, 11.96, 1.556], [1.435, 12.162, 8.857], [0.586, 14.118, 0.946], [10.767, 1.264, 10.341], [2.126, 8.435, 8.48], [12.024, 0.362, 13.525], [10.61, 3.757, 13.253], [8.825, 9.76, 4.001]]}}, "structure_relaxed_by_dft": {"cubic_cell_side_angstrom": 14.332, "positions_angstrom": {"As": [[9.276, 4.991, 10.212], [13.045, 6.075, 11.935], [12.449, 3.679, 11.677], [3.798, 10.084, 7.812], [11.408, 8.234, 1.641], [4.642, 8.824, 5.796], [10.452, 6.759, 8.83], [1.527, 6.94, 5.258], [5.115, 13.382, 3.228], [11.438, 10.956, 12.675], [4.851, 4.645, 13.721], [4.113, 2.573, 3.655], [12.359, 9.137, 11.175], [1.316, 4.264, 7.595], [13.571, 2.038, 6.308], [0.575, 10.292, 1.435], [10.467, 14.253, 5.995], [7.61, 4.257, 8.538], [7.006, 10.856, 2.913], [8.957, 8.951, 11.268], [9.982, 1.484, 12.954], [12.691, 5.903, 4.195], [11.2, 3.479, 9.554], [3.302, 11.976, 2.319], [5.482, 8.318, 10.125], [4.398, 10.384, 0.711], [13.591, 13.205, 4.025], [12.076, 11.633, 5.372], [13.539, 5.563, 8.14], [6.193, 2.125, 2.295], [0.121, 3.218, 13.882], [0.119, 12.132, 13.996], [5.23, 5.679, 4.632], [11.86, 7.961, 5.393], [5.637, 3.33, 5.514], [9.434, 9.71, 13.549]], "Ge": [[11.075, 0.051, 1.417], [8.157, 0.423, 8.071], [5.404, 0.949, 9.378], [2.806, 13.521, 0.485], [3.286, 2.744, 13.98], [5.662, 4.515, 10.109], [8.068, 6.144, 6.932], [0.549, 10.132, 9.4], [8.211, 11.268, 11.041], [5.231, 11.875, 10.925], [10.179, 11.792, 3.812]], "Se": [[10.319, 7.522, 13.969], [8.612, 8.158, 8.106], [12.315, 0.808, 3.369], [13.381, 8.811, 0.269], [10.408, 5.523, 6.728], [6.794, 12.201, 12.702], [7.472, 6.509, 4.666], [13.081, 9.743, 4.21], [0.977, 3.484, 5.327], [9.609, 12.906, 7.819], [5.708, 8.967, 2.255], [2.62, 8.861, 4.455], [4.55, 0.754, 0.067], [4.084, 2.934, 9.194], [4.013, 9.854, 11.392], [0.28, 2.258, 8.49], [1.733, 2.47, 12.217], [7.014, 7.68, 11.86], [4.112, 6.324, 10.464], [11.419, 5.883, 2.201], [3.467, 0.356, 4.376], [3.945, 13.879, 10.634], [1.777, 3.263, 1.4], [5.954, 0.191, 7.181], [9.157, 1.299, 1.247], [0.339, 6.833, 3.21], [12.53, 10.159, 8.975], [2.399, 11.754, 6.798], [4.516, 6.585, 6.782], [8.861, 13.715, 4.262], [0.126, 14.178, 6.085], [2.24, 12.256, 12.872], [0.41, 6.009, 10.138], [2.422, 9.009, 0.504], [6.131, 4.421, 1.392], [10.285, 12.395, 11.098], [13.829, 7.712, 6.82], [6.436, 3.622, 12.208], [6.786, 11.504, 9.147], [7.621, 1.155, 10.27], [9.502, 1.971, 6.849], [5.735, 11.678, 4.849], [7.553, 2.792, 4.166], [0.285, 5.629, 13.695], [0.367, 9.631, 11.711], [11.024, 11.984, 1.578], [1.498, 12.25, 8.919], [0.605, 14.2, 0.95], [10.822, 1.298, 10.392], [2.071, 8.515, 8.444], [12.038, 0.372, 13.589], [10.679, 3.776, 13.288], [8.875, 9.777, 3.962]]}}, "run_times": ["melt and quench on a learned NEP in LAMMPS, and an anneal on PET-MAD-S 1.6, 6 runs (100 atoms): 1,006 to 1,145 s each on 4 vCPUs (AMD EPYC).", "r²SCAN+rVV10 relaxation in VASP, 6 runs (100 atoms): 427 to 1,272 s each on 16 vCPUs (AMD EPYC, Intel Xeon).", "r²SCAN response to a field in VASP, 4 runs (100 atoms): 1,973 to 3,527 s each on 16 vCPUs (AMD EPYC).", "r²SCAN+rVV10 force constants in VASP, 4 runs (100 atoms): 603 to 709 s each on 16 vCPUs (AMD EPYC, Intel Xeon).", "r²SCAN+rVV10 elastic constants in VASP, 6 runs (100 atoms): 716 to 1,679 s each on 16 vCPUs (AMD EPYC, Intel Xeon).", "HSE06 levels in VASP, 4 runs (100 atoms): 214 to 267 s each on 16 vCPUs (AMD EPYC, Intel Xeon).", "r²SCAN optical spectrum in VASP, 4 runs (100 atoms): 646 to 1,584 s each on 16 vCPUs (AMD EPYC, Intel Xeon)."]}